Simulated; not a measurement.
{"material": "amorphous SiO₂/largely crystalline HfO₂ with an oxide layer of 75% Lu and 25% Gd", "family": "dipole layers between amorphous silica and largely crystalline hafnia", "design": {"dopant": "Lu", "codopant": "Gd", "share": 25}, "added_cations_1e14_per_cm2": {"Gd": 1.81, "Lu": 5.44}, "method": "Learned potentials made this structure. NEP89 quenched the two films, and PET-MAD relaxed them, and then, with every mass set to 25 u, melted the middle of the stack at 5000 K, held it at 3200 K for 4.5 ps, cooled it to 1400 K in 9 ps and then to 100 K, and relaxed it. r²SCAN in VASP at 420 eV (PAW, Γ point, dipole correction) then relaxed it for up to 12 steps, towards 0.12 eV/Å. Atoms tagged 0 stayed where the potentials put them, and those tagged 2 moved as one body. A threshold shift is the vacuum step of a blank, which is the same stack with a layer of HfO₂, less this stack's. The learned potential is poor for open 4f shells, so it melted Y in place of Gd, and only the DFT relaxation tells the two apart. There Gd is trivalent, with its 4f electrons held in the core, so their levels are left out of the gap. Our DFT code has no PAW file of Eu, Gd or Yb with 4f in the core, so VASP calculated these cells. The undoped ones are our DFT code's.", "check_against_measurements": "This method missed its check: for six elements, differences between mean shifts were 0.32 V off, where 0.25 was allowed and predicting no change gives 0.44. That supports a large change's direction, and not its size. The other quantities are unchecked. Measured with Gd alone, in other stacks: about −0.35 V from a cap of unknown dose, though +0.11 V without the gate's silicon overlayer (Caraveo-Frescas et al., Applied Physics Letters, 2012). No measured shift was compared for Lu.", "limits": "There is no silicon channel, gate metal or fixed charge, and the layer was put at the interface by hand. The potentials have no explicit long-range electrostatics. PET-MAD's energies favour large dipoles more than r²SCAN's do, so it probably exaggerates differences between layers. The slab's free faces can set its gap. The melt's height is fixed by an assumed volume for each oxide, which the added thickness mostly repeats.", "note": "This is one small glass. Its step scatters from glass to glass by 0.6 to 1.2 V, depending on the layer, so only the mean of many is a prediction. A state's shares are of its weight inside VASP's PAW spheres, and another division would give other shares.", "zero_of_the_shifts": "The blank only adds HfO₂ to HfO₂, which should shift nothing, yet its vacuum step lies 0.26 ± 0.05 V from that of the stack with no layer, for an unknown cause. So the zero of these shifts is unsure by about that much, and those from the blank were mostly more negative than the measured ones.", "threshold_shift_of_all_cells_V": {"mean": -0.373, "standard_error": 0.072, "cells": 128, "mean_from_the_stack_with_no_layer": -0.108}, "r2SCAN": {"vacuum_step_hafnia_less_silica_eV": -0.896, "slab_gap_eV": 4.03, "highest_filled_state_shares": {"O": 0.82, "Si": 0.0, "Hf": 0.02, "Lu": 0.15, "Gd": 0.01}, "lowest_empty_state_shares": {"O": 0.14, "Si": 0.0, "Hf": 0.85, "Lu": 0.0, "Gd": 0.0}, "threshold_shift_V": -0.399, "largest_force_left_eV_per_angstrom": 0.246, "dopants": {"Gd": {"effective_coordination_number": 5.75, "oxygen_bond_angstrom": 2.343, "share_of_its_oxygens_on_Si": 0.64, "share_of_its_oxygens_on_Hf": 0.5}, "Lu": {"effective_coordination_number": 5.56, "oxygen_bond_angstrom": 2.193, "share_of_its_oxygens_on_Si": 0.6, "share_of_its_oxygens_on_Hf": 0.44}}, "Si_O_Si_bridges": 37, "oxygens_on_one_Si": 21, "O_O_bonds": 0}, "structure_from_the_learned_potentials": {"cell_angstrom": [10.5, 10.5, 29.0], "elements": "O O Si O O O O Si O O O Si O O O Si O Si Si O O O O O O O Si O Si Si O O O Si O O Si O Si O Si O O O O Si O O Si O Si O O O O Si O O Si O O Si Si O O Si Si O Si Si O O O O Hf O O O O O O O O O Hf Hf O Hf Hf O O Hf O Hf O O O Hf O Hf Hf O O O O O O Hf Hf O O O Hf Hf O O Hf O Hf O O Hf O O O Hf O O O O Hf Hf O Hf O O O Hf O O O O Hf Hf O Lu O Gd Lu O O O Lu Lu O O Lu O Gd O O O O Lu", "tags": "10001001100001100100101100100110101011111001100111110011100001001111001122121112221222121112211211212121222122111212121122221221111222112111212111111111111111111111", "positions_angstrom": [[4.963, 10.281, 12.166], [10.329, 9.98, 5.403], [3.38, 1.358, 6.106], [6.757, 5.049, 8.3], [3.552, 9.526, 10.101], [6.169, 8.656, 5.602], [4.841, 9.188, 7.785], [4.956, 0.725, 13.55], [4.526, 5.054, 13.405], [3.032, 5.545, 5.177], [8.821, 7.913, 5.479], [7.364, 7.682, 6.146], [7.902, 3.769, 6.331], [9.23, 3.811, 13.839], [2.578, 2.416, 9.795], [0.332, 0.782, 6.221], [10.494, 8.426, 7.511], [3.981, 2.205, 9.104], [10.331, 9.633, 8.6], [9.469, 2.91, 8.327], [8.792, 4.192, 10.567], [4.723, 3.605, 8.927], [5.255, 6.779, 9.106], [4.99, 1.203, 9.906], [10.488, 4.592, 6.623], [1.016, 7.548, 5.212], [10.009, 3.656, 9.68], [3.54, 8.05, 5.84], [9.413, 3.357, 6.766], [5.536, 5.054, 9.349], [5.428, 10.073, 14.608], [0.295, 0.471, 7.824], [0.195, 2.558, 10.688], [10.304, 8.426, 5.881], [5.746, 4.916, 10.946], [1.853, 0.997, 5.785], [2.074, 9.531, 10.817], [1.201, 0.067, 15.694], [4.45, 3.0, 17.348], [8.12, 7.625, 14.126], [1.708, 2.19, 11.11], [9.912, 2.078, 5.899], [6.963, 6.157, 5.842], [2.027, 9.277, 17.868], [0.706, 4.676, 9.094], [3.625, 4.202, 5.944], [1.872, 6.428, 7.343], [2.103, 8.712, 12.162], [5.976, 8.18, 8.616], [6.293, 9.302, 9.964], [10.441, 2.966, 14.554], [1.732, 0.564, 11.42], [3.558, 1.579, 7.713], [3.666, 2.724, 5.254], [7.161, 5.129, 13.031], [4.924, 10.231, 10.551], [3.203, 3.402, 16.272], [4.324, 0.111, 5.639], [2.386, 6.914, 5.859], [5.187, 4.408, 6.311], [7.48, 7.823, 7.745], [8.037, 10.128, 10.764], [4.714, 9.126, 6.184], [2.556, 3.998, 7.167], [0.947, 9.248, 9.711], [8.662, 9.106, 13.77], [5.693, 5.673, 12.483], [2.356, 2.962, 12.305], [6.7, 4.818, 6.688], [1.29, 4.928, 7.579], [8.381, 9.332, 12.12], [8.928, 9.77, 9.455], [6.409, 5.683, 23.758], [1.159, 8.437, 21.998], [8.151, 4.968, 19.662], [1.151, 5.71, 21.806], [2.888, 6.891, 19.358], [9.8, 9.598, 20.04], [8.235, 0.563, 17.791], [4.663, 8.439, 21.986], [4.662, 0.464, 21.801], [6.41, 0.433, 23.754], [3.426, 1.036, 14.109], [2.907, 5.685, 23.752], [9.912, 9.557, 22.295], [8.158, 1.72, 23.391], [2.841, 4.462, 20.201], [8.158, 6.969, 23.388], [1.209, 5.825, 19.714], [4.656, 9.912, 17.803], [8.345, 3.333, 18.556], [4.659, 1.722, 23.384], [4.658, 3.188, 21.995], [3.583, 8.006, 17.758], [5.23, 7.066, 18.676], [9.909, 8.122, 23.823], [1.13, 1.362, 18.03], [7.949, 1.051, 19.726], [6.407, 8.124, 23.81], [4.507, 5.437, 19.66], [4.659, 6.974, 23.379], [4.931, 4.429, 17.94], [6.407, 2.874, 23.819], [6.218, 1.916, 19.732], [1.155, 3.185, 21.995], [9.906, 5.68, 23.758], [8.165, 8.434, 21.997], [8.575, 5.729, 14.501], [9.904, 4.304, 22.288], [9.906, 2.872, 23.816], [10.129, 2.81, 16.214], [7.917, 6.563, 18.601], [6.466, 6.83, 17.073], [2.906, 4.305, 22.288], [10.398, 7.12, 19.101], [2.912, 8.124, 23.809], [10.289, 2.923, 18.389], [9.912, 0.432, 23.767], [1.528, 4.964, 16.209], [10.07, 4.443, 20.159], [2.906, 2.873, 23.815], [2.912, 9.556, 22.284], [8.165, 0.458, 21.81], [4.66, 5.709, 21.802], [9.915, 9.056, 17.062], [1.157, 1.72, 23.387], [2.914, 0.432, 23.752], [7.305, 8.574, 17.195], [6.571, 9.905, 20.069], [2.93, 10.129, 20.185], [1.053, 0.083, 19.548], [6.409, 4.305, 22.289], [8.156, 3.181, 21.995], [1.156, 6.971, 23.387], [3.792, 1.973, 18.483], [2.668, 8.77, 14.771], [8.156, 5.708, 21.806], [8.94, 8.416, 18.573], [4.893, 7.569, 16.083], [10.256, 9.101, 14.088], [1.154, 0.462, 21.806], [1.006, 4.544, 18.064], [6.416, 9.557, 22.284], [4.81, 0.51, 19.641], [10.466, 6.058, 15.462], [1.547, 10.313, 13.593], [1.342, 3.816, 14.533], [7.751, 3.126, 12.106], [4.503, 8.172, 14.049], [5.514, 7.247, 12.438], [10.428, 1.49, 13.945], [7.428, 5.479, 15.983], [0.943, 8.225, 15.862], [3.574, 3.284, 13.921], [8.063, 10.263, 14.782], [5.631, 2.16, 13.296], [6.48, 10.477, 16.484], [2.392, 6.673, 16.633], [2.931, 0.65, 16.694], [6.314, 4.635, 20.243], [7.658, 1.122, 11.037], [5.354, 1.933, 16.506], [10.002, 1.636, 19.896], [9.717, 0.49, 15.995]]}, "structure_after_r2SCAN": {"cell_angstrom": [10.5, 10.5, 29.0], "elements": "O O Si O O O O Si O O O Si O O O Si O Si Si O O O O O O O Si O Si Si O O O Si O O Si O Si O Si O O O O Si O O Si O Si O O O O Si O O Si O O Si Si O O Si Si O Si Si O O O O Hf O O O O O O O O O Hf Hf O Hf Hf O O Hf O Hf O O O Hf O Hf Hf O O O O O O Hf Hf O O O Hf Hf O O Hf O Hf O O Hf O O O Hf O O O O Hf Hf O Hf O O O Hf O O O O Hf Hf O Lu O Gd Lu O O O Lu Lu O O Lu O Gd O O O O Lu", "tags": "10001001100001100100101100100110101011111001100111110011100001001111001122121112221222121112211211212121222122111212121122221221111222112111212111111111111111111111", "positions_angstrom": [[4.931, 10.237, 12.065], [10.329, 9.98, 5.403], [3.38, 1.358, 6.106], [6.757, 5.049, 8.3], [3.538, 9.56, 9.974], [6.169, 8.656, 5.602], [4.841, 9.188, 7.785], [4.9, 0.701, 13.425], [4.483, 5.062, 13.329], [3.032, 5.545, 5.177], [8.821, 7.913, 5.479], [7.364, 7.682, 6.146], [7.902, 3.769, 6.331], [9.199, 3.724, 13.68], [2.487, 2.405, 9.677], [0.332, 0.782, 6.221], [10.494, 8.426, 7.511], [3.944, 2.233, 9.092], [10.331, 9.633, 8.6], [9.469, 2.91, 8.327], [8.765, 4.254, 10.513], [4.723, 3.605, 8.927], [5.23, 6.773, 9.063], [4.964, 1.244, 9.891], [10.488, 4.592, 6.623], [1.016, 7.548, 5.212], [9.992, 3.685, 9.671], [3.54, 8.05, 5.84], [9.413, 3.357, 6.766], [5.518, 5.057, 9.327], [5.348, 10.03, 14.461], [0.295, 0.471, 7.824], [0.153, 2.585, 10.696], [10.304, 8.426, 5.881], [5.71, 4.902, 10.909], [1.853, 0.997, 5.785], [2.109, 9.531, 10.769], [1.048, 0.043, 15.539], [4.471, 2.886, 17.077], [8.141, 7.496, 13.981], [1.68, 2.189, 11.035], [9.912, 2.078, 5.899], [6.963, 6.157, 5.842], [1.955, 9.134, 17.638], [0.701, 4.685, 9.088], [3.625, 4.202, 5.944], [1.872, 6.428, 7.343], [2.297, 8.748, 12.142], [5.972, 8.164, 8.586], [6.291, 9.311, 9.903], [10.409, 2.856, 14.366], [1.714, 0.559, 11.347], [3.558, 1.579, 7.713], [3.666, 2.724, 5.254], [7.118, 5.088, 12.958], [4.909, 10.248, 10.46], [3.212, 3.337, 16.034], [4.324, 0.111, 5.639], [2.386, 6.914, 5.859], [5.187, 4.408, 6.311], [7.48, 7.823, 7.745], [7.959, 10.047, 10.652], [4.714, 9.126, 6.184], [2.556, 3.998, 7.167], [0.913, 9.209, 9.742], [8.657, 8.968, 13.581], [5.671, 5.668, 12.424], [2.448, 2.969, 12.147], [6.7, 4.818, 6.688], [1.29, 4.928, 7.579], [8.338, 9.192, 11.957], [8.892, 9.753, 9.359], [6.425, 5.543, 23.42], [1.175, 8.297, 21.659], [8.164, 4.862, 19.345], [1.166, 5.57, 21.468], [2.866, 6.763, 19.02], [9.811, 9.439, 19.748], [8.156, 0.47, 17.502], [4.678, 8.299, 21.647], [4.677, 0.324, 21.462], [6.425, 0.293, 23.415], [3.359, 1.021, 13.943], [2.922, 5.545, 23.413], [9.927, 9.417, 21.956], [8.173, 1.58, 23.052], [2.857, 4.355, 19.88], [8.174, 6.829, 23.049], [1.212, 5.713, 19.403], [4.636, 9.784, 17.526], [8.376, 3.207, 18.292], [4.675, 1.582, 23.046], [4.673, 3.048, 21.657], [3.567, 7.905, 17.43], [5.18, 6.962, 18.343], [9.924, 7.982, 23.484], [1.22, 1.299, 17.838], [7.946, 0.957, 19.434], [6.422, 7.984, 23.471], [4.515, 5.332, 19.344], [4.674, 6.834, 23.041], [4.965, 4.317, 17.655], [6.422, 2.734, 23.48], [6.214, 1.799, 19.48], [1.17, 3.045, 21.656], [9.922, 5.54, 23.42], [8.18, 8.294, 21.659], [8.585, 5.616, 14.355], [9.92, 4.164, 21.949], [9.921, 2.732, 23.477], [10.087, 2.656, 16.006], [7.82, 6.472, 18.352], [6.435, 6.732, 16.778], [2.921, 4.165, 21.949], [10.306, 6.93, 18.825], [2.928, 7.984, 23.47], [10.325, 2.807, 18.164], [9.928, 0.292, 23.428], [1.529, 4.893, 15.951], [10.093, 4.292, 19.849], [2.922, 2.733, 23.476], [2.928, 9.417, 21.945], [8.18, 0.318, 21.471], [4.676, 5.569, 21.464], [9.853, 8.96, 16.85], [1.173, 1.581, 23.048], [2.929, 0.293, 23.413], [7.278, 8.464, 16.928], [6.591, 9.778, 19.739], [2.954, 9.987, 19.871], [1.071, -0.084, 19.228], [6.424, 4.166, 21.951], [8.171, 3.041, 21.656], [1.171, 6.831, 23.048], [3.837, 1.852, 18.21], [2.682, 8.9, 14.833], [8.172, 5.568, 21.467], [8.863, 8.283, 18.338], [4.892, 7.48, 15.758], [10.266, 8.98, 13.856], [1.17, 0.322, 21.467], [1.022, 4.442, 17.775], [6.431, 9.417, 21.946], [4.814, 0.396, 19.344], [10.454, 5.982, 15.275], [1.474, 10.313, 13.499], [1.306, 3.7, 14.33], [7.699, 3.077, 11.99], [4.343, 8.196, 13.8], [5.502, 7.242, 12.318], [10.376, 1.406, 13.692], [7.481, 5.332, 15.846], [0.892, 8.165, 15.702], [3.591, 3.258, 13.788], [8.028, 10.125, 14.566], [5.573, 2.132, 13.149], [6.422, 10.337, 16.286], [2.385, 6.6, 16.315], [2.934, 0.509, 16.387], [6.336, 4.534, 19.922], [7.608, 1.04, 10.967], [5.365, 1.832, 16.21], [9.976, 1.468, 19.591], [9.585, 0.4, 15.813]]}, "run_times": ["melt and quench of 2 cells with the learned potential PET-MAD, 64 runs (164 atoms): 4,223 to 5,994 s each on 4 vCPUs (AMD EPYC).", "r²SCAN relaxation in VASP, 128 runs (164 atoms): 2,207 to 19,687 s each on 16 vCPUs (AMD EPYC, Intel Xeon).", "HSE06 single point in VASP, 4 runs (164 atoms): 1,446 to 2,193 s each on 16 vCPUs (AMD EPYC)."]}